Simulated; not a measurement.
{"material": "amorphous SiO₂/largely crystalline HfO₂ with an oxide layer of 75% Dy and 25% Ba", "family": "dipole layers between amorphous silica and largely crystalline hafnia", "design": {"dopant": "Dy", "codopant": "Ba", "share": 25}, "added_cations_1e14_per_cm2": {"Ba": 1.81, "Dy": 5.44}, "method": "Learned potentials made this structure. NEP89 quenched the two films, and PET-MAD relaxed them, and then, with every mass set to 25 u, melted the middle of the stack at 5000 K, held it at 3200 K for 4.5 ps, cooled it to 1400 K in 9 ps and then to 100 K, and relaxed it. r²SCAN in our DFT code at 500 eV (PAW, Γ point, dipole correction) then relaxed it for up to 12 steps, towards 0.12 eV/Å. Atoms tagged 0 stayed where the potentials put them, and those tagged 2 moved as one body. The undoped stacks' and crystalline oxides' values were calculated beforehand in our DFT code, with the same PAW files. A threshold shift is the vacuum step of a blank, which is the same stack with a layer of HfO₂, less this stack's. The learned potential is poor for open 4f shells, so it melted Y in place of Dy, and only the DFT relaxation tells the two apart. There Dy is trivalent, with its 4f electrons held in the core, so their levels are left out of the gap.", "check_against_measurements": "This method missed its check: for six elements, differences between mean shifts were 0.32 V off, where 0.25 was allowed and predicting no change gives 0.44. That supports a large change's direction, and not its size. The other quantities are unchecked. No measured shift was compared for Ba. Measured with Dy alone, in other stacks: about −0.25 V from a 1 nm cap, of which an unknown share reached the interface (Van Elshocht et al., Journal of Vacuum Science and Technology B 27, 209, 2009).", "limits": "There is no silicon channel, gate metal or fixed charge, and the layer was put at the interface by hand. The potentials have no explicit long-range electrostatics. PET-MAD's energies favour large dipoles more than r²SCAN's do, so it probably exaggerates differences between layers. The slab's free faces can set its gap. The melt's height is fixed by an assumed volume for each oxide, which the added thickness mostly repeats.", "note": "This is one small glass. Its step scatters from glass to glass by 0.6 to 1.2 V, depending on the layer, so only the mean of many is a prediction. A state's shares are as our DFT code divides it among the atoms, and another division would give other shares.", "caution": "Some of these results are doubtful; see the notes after them.", "zero_of_the_shifts": "The blank only adds HfO₂ to HfO₂, which should shift nothing, yet its vacuum step lies 0.26 ± 0.05 V from that of the stack with no layer, for an unknown cause. So the zero of these shifts is unsure by about that much, and those from the blank were mostly more negative than the measured ones.", "threshold_shift_of_all_cells_V": {"mean": -0.667, "standard_error": 0.075, "cells": 128, "mean_from_the_stack_with_no_layer": -0.402}, "r2SCAN": {"vacuum_step_hafnia_less_silica_eV": -0.756, "slab_gap_eV": 4.267, "highest_filled_state_shares": {"O": 0.95, "Si": 0.0, "Hf": 0.05, "Dy": 0.0, "Ba": 0.0}, "lowest_empty_state_shares": {"O": 0.48, "Si": 0.0, "Hf": 0.51, "Dy": 0.0, "Ba": 0.0}, "threshold_shift_V": -0.22, "largest_force_left_eV_per_angstrom": 0.103, "dopants": {"Ba": {"effective_coordination_number": 5.8, "oxygen_bond_angstrom": 2.807, "share_of_its_oxygens_on_Si": 0.42, "share_of_its_oxygens_on_Hf": 0.58}, "Dy": {"effective_coordination_number": 5.32, "oxygen_bond_angstrom": 2.269, "share_of_its_oxygens_on_Si": 0.42, "share_of_its_oxygens_on_Hf": 0.65}}, "Si_O_Si_bridges": 43, "oxygens_on_one_Si": 10, "O_O_bonds": 0}, "structure_from_the_learned_potentials": {"cell_angstrom": [10.5, 10.5, 29.0], "elements": "O O O O O O Si O Si Si Si O O O O O Si Si Si O O O O O O Si Si Si O O O Si O O O O Si O O O O Si O O O O Si Si O O Si Si O O Si O O O O O Si Si Si Si O O O Si O O O Si O O Hf O O Hf O Hf O O O Hf O Hf O O O O Hf O Hf Hf Hf Hf O O O O O O Hf O O O Hf O Hf O O O O Hf O O Hf Hf O O O Hf O O Hf O Hf O O O Hf Hf O O O Hf Hf O O O O Hf O O O O O Dy Ba O O O O Dy O Dy O Ba Dy Dy O O Dy", "tags": "1011100110110100010100100110001000010111100100001000111100111110010101012111221222212211122121112112112221111211222212122112211221112212211122211111111111111111111", "positions_angstrom": [[7.944, 2.779, 9.415], [5.072, 6.774, 6.314], [5.59, 6.382, 9.861], [7.809, 8.048, 13.162], [9.976, 8.835, 11.952], [7.881, 7.636, 5.977], [1.552, 8.604, 6.319], [5.645, 8.827, 10.584], [4.546, 5.212, 9.505], [4.148, 9.952, 6.152], [7.6, 0.85, 11.566], [3.245, 7.93, 10.696], [2.979, 3.093, 6.221], [4.756, 2.638, 14.909], [3.766, 5.393, 8.044], [9.77, 1.144, 8.409], [4.413, 2.364, 6.453], [3.009, 0.554, 11.749], [8.202, 1.289, 8.812], [5.461, 3.888, 9.84], [1.189, 4.68, 7.803], [5.832, 3.13, 6.145], [1.425, 0.108, 12.047], [2.469, 7.542, 7.184], [9.342, 5.638, 5.256], [2.294, 6.61, 10.802], [5.857, 3.816, 14.97], [9.357, 4.074, 5.702], [6.7, 7.83, 8.168], [0.802, 9.751, 7.183], [1.226, 6.651, 9.59], [0.252, 5.694, 8.664], [4.373, 0.968, 5.604], [9.897, 6.681, 7.664], [2.63, 5.498, 5.721], [7.958, 7.714, 10.466], [3.447, 0.871, 8.606], [9.877, 3.89, 12.528], [0.418, 9.966, 9.818], [6.808, 2.279, 11.581], [3.308, 5.276, 10.589], [7.42, 2.819, 6.425], [1.883, 1.278, 8.423], [4.885, 7.465, 12.882], [0.444, 3.66, 5.614], [4.423, 2.023, 8.041], [1.805, 4.212, 6.346], [0.62, 0.262, 8.422], [3.407, 1.732, 12.727], [3.784, 10.035, 7.744], [9.432, 7.019, 6.123], [6.34, 7.835, 6.591], [7.82, 8.477, 15.98], [9.968, 4.858, 9.833], [6.502, 7.715, 9.761], [1.814, 6.545, 12.327], [8.34, 2.939, 5.016], [7.462, 1.465, 7.358], [3.877, 9.776, 12.377], [3.52, 0.669, 10.217], [6.927, 3.467, 10.464], [8.738, 7.728, 11.901], [4.494, 8.392, 11.653], [3.541, 6.37, 6.769], [8.438, 3.956, 7.1], [7.607, 0.298, 9.969], [2.795, 9.296, 5.447], [9.338, 4.863, 11.361], [5.598, 9.187, 6.027], [9.291, 0.794, 11.787], [0.24, 7.899, 5.58], [10.486, 10.242, 11.344], [7.849, 3.081, 21.965], [5.606, 4.894, 16.185], [5.136, 4.49, 18.073], [9.507, 6.386, 18.079], [7.848, 10.082, 21.966], [4.01, 1.327, 22.463], [10.239, 9.124, 17.417], [1.345, 6.576, 23.558], [7.892, 1.329, 23.923], [10.377, 6.578, 22.164], [10.376, 3.078, 22.166], [10.471, 4.36, 18.241], [2.639, 4.827, 23.934], [1.345, 3.076, 23.558], [4.146, 6.359, 18.036], [1.815, 10.274, 19.063], [7.911, 0.14, 17.892], [7.892, 4.829, 23.921], [6.599, 3.076, 23.552], [9.315, 8.421, 20.267], [9.262, 4.827, 22.45], [2.604, 3.17, 19.769], [8.134, 6.525, 19.625], [7.824, 10.023, 19.831], [0.199, 1.327, 23.978], [0.345, 4.195, 16.308], [8.914, 3.054, 17.873], [5.452, 1.326, 23.984], [3.555, 3.315, 18.069], [9.222, 1.339, 15.452], [1.345, 10.076, 23.558], [0.198, 4.828, 23.98], [2.598, 6.58, 21.977], [9.186, 4.798, 20.214], [9.471, 7.462, 16.212], [1.535, 5.095, 19.457], [3.835, 10.126, 19.611], [10.375, 10.076, 22.167], [2.402, 6.906, 15.285], [8.774, 1.221, 20.315], [5.123, 10.077, 22.171], [6.599, 6.576, 23.552], [2.64, 1.33, 23.935], [5.452, 8.326, 23.983], [6.286, 9.304, 17.299], [9.262, 1.327, 22.451], [10.314, 8.594, 14.768], [2.597, 3.081, 21.975], [7.85, 6.58, 21.965], [3.017, 6.447, 19.701], [6.703, 5.208, 19.256], [2.64, 8.329, 23.932], [4.011, 8.326, 22.461], [1.944, 7.596, 18.317], [3.415, 7.91, 16.627], [5.452, 4.826, 23.983], [7.891, 8.328, 23.92], [8.627, 5.972, 15.146], [0.568, 8.788, 19.053], [7.67, 1.822, 16.769], [0.198, 8.325, 23.98], [5.123, 3.076, 22.171], [6.311, 2.753, 18.038], [6.599, 10.075, 23.553], [9.263, 8.326, 22.45], [0.92, 2.667, 18.878], [3.789, 8.266, 20.364], [5.907, 10.292, 19.491], [5.124, 6.576, 22.169], [4.01, 4.826, 22.462], [2.597, 10.083, 21.976], [4.015, 4.754, 20.286], [7.192, 8.13, 18.763], [5.329, 7.927, 16.029], [6.426, 0.282, 15.766], [9.373, 3.978, 14.696], [1.011, 1.092, 16.851], [7.345, 3.18, 15.189], [9.505, 6.339, 12.015], [4.234, 9.574, 17.705], [6.953, 0.133, 12.85], [7.72, 3.136, 19.744], [5.795, 4.806, 13.692], [6.454, 6.815, 14.441], [7.711, 4.708, 11.115], [3.205, 4.445, 13.271], [4.71, 0.529, 14.294], [1.767, 8.283, 13.827], [3.061, 9.6, 15.184], [3.746, 1.495, 20.336], [8.436, 9.991, 14.437]]}, "structure_after_r2SCAN": {"cell_angstrom": [10.5, 10.5, 29.0], "elements": "O O O O O O Si O Si Si Si O O O O O Si Si Si O O O O O O Si Si Si O O O Si O O O O Si O O O O Si O O O O Si Si O O Si Si O O Si O O O O O Si Si Si Si O O O Si O O O Si O O Hf O O Hf O Hf O O O Hf O Hf O O O O Hf O Hf Hf Hf Hf O O O O O O Hf O O O Hf O Hf O O O O Hf O O Hf Hf O O O Hf O O Hf O Hf O O O Hf Hf O O O Hf Hf O O O O Hf O O O O O Dy Ba O O O O Dy O Dy O Ba Dy Dy O O Dy", "tags": "1011100110110100010100100110001000010111100100001000111100111110010101012111221222212211122121112112112221111211222212122112211221112212211122211111111111111111111", "positions_angstrom": [[7.967, 2.755, 9.443], [5.072, 6.774, 6.314], [5.611, 6.306, 9.841], [7.816, 7.839, 12.979], [9.947, 8.748, 11.843], [7.881, 7.636, 5.977], [1.552, 8.604, 6.319], [5.682, 8.751, 10.551], [4.562, 5.138, 9.492], [4.148, 9.952, 6.152], [7.566, 0.743, 11.49], [3.261, 7.805, 10.657], [2.979, 3.093, 6.221], [4.875, 2.394, 14.793], [3.766, 5.393, 8.044], [9.77, 1.144, 8.409], [4.413, 2.364, 6.453], [2.982, 0.465, 11.734], [8.202, 1.289, 8.812], [5.499, 3.825, 9.791], [1.189, 4.68, 7.803], [5.832, 3.13, 6.145], [1.403, -0.018, 12.023], [2.469, 7.542, 7.184], [9.342, 5.638, 5.256], [2.332, 6.467, 10.771], [5.964, 3.565, 14.638], [9.357, 4.074, 5.702], [6.7, 7.83, 8.168], [0.802, 9.751, 7.183], [1.224, 6.604, 9.602], [0.252, 5.694, 8.664], [4.373, 0.968, 5.604], [9.897, 6.681, 7.664], [2.63, 5.498, 5.721], [8.019, 7.575, 10.333], [3.447, 0.871, 8.606], [10.018, 3.721, 12.315], [0.429, 9.919, 9.778], [6.784, 2.175, 11.555], [3.32, 5.148, 10.548], [7.42, 2.819, 6.425], [1.883, 1.278, 8.423], [4.91, 7.357, 12.806], [0.444, 3.66, 5.614], [4.423, 2.023, 8.041], [1.805, 4.212, 6.346], [0.62, 0.262, 8.422], [3.338, 1.586, 12.78], [3.784, 10.035, 7.744], [9.432, 7.019, 6.123], [6.34, 7.835, 6.591], [7.984, 8.204, 15.681], [9.924, 4.785, 9.716], [6.524, 7.63, 9.738], [1.83, 6.374, 12.275], [8.34, 2.939, 5.016], [7.462, 1.465, 7.358], [3.855, 9.655, 12.286], [3.511, 0.649, 10.213], [6.921, 3.409, 10.492], [8.793, 7.57, 11.76], [4.52, 8.285, 11.59], [3.541, 6.37, 6.769], [8.438, 3.956, 7.1], [7.583, 0.242, 9.891], [2.795, 9.296, 5.447], [9.385, 4.747, 11.261], [5.598, 9.187, 6.027], [9.259, 0.692, 11.729], [0.24, 7.899, 5.58], [10.469, 10.164, 11.294], [8.24, 2.793, 21.5], [5.901, 4.692, 15.85], [5.434, 4.25, 17.747], [9.833, 6.094, 17.66], [8.239, 9.794, 21.501], [4.401, 1.039, 21.997], [10.485, 8.872, 17.075], [1.736, 6.288, 23.092], [8.283, 1.041, 23.458], [10.768, 6.29, 21.699], [10.767, 2.79, 21.701], [10.831, 4.097, 17.76], [3.03, 4.539, 23.469], [1.736, 2.788, 23.093], [4.406, 6.1, 17.635], [2.111, 10.047, 18.67], [8.188, -0.085, 17.476], [8.283, 4.541, 23.456], [6.99, 2.788, 23.087], [9.642, 8.138, 19.841], [9.653, 4.54, 21.985], [2.907, 2.875, 19.304], [8.471, 6.238, 19.225], [8.164, 9.741, 19.386], [0.59, 1.039, 23.513], [0.756, 3.935, 15.818], [9.206, 2.878, 17.322], [5.844, 1.038, 23.518], [3.863, 3.053, 17.627], [9.395, 1.137, 15.032], [1.736, 9.788, 23.093], [0.589, 4.54, 23.515], [2.99, 6.292, 21.511], [9.56, 4.51, 19.76], [9.623, 7.192, 15.867], [1.862, 4.786, 19.024], [4.117, 9.862, 19.233], [10.766, 9.788, 21.702], [2.532, 6.705, 15.029], [9.164, 0.929, 19.846], [5.514, 9.789, 21.706], [6.99, 6.288, 23.086], [3.031, 1.042, 23.47], [5.843, 8.038, 23.518], [6.512, 9.051, 16.985], [9.653, 1.039, 21.985], [10.43, 8.383, 14.466], [2.988, 2.793, 21.51], [8.241, 6.293, 21.5], [3.312, 6.17, 19.304], [7.047, 4.931, 18.884], [3.031, 8.041, 23.467], [4.403, 8.039, 21.996], [2.206, 7.342, 17.99], [3.611, 7.699, 16.332], [5.843, 4.539, 23.518], [8.282, 8.04, 23.455], [8.795, 5.678, 14.856], [0.862, 8.574, 18.683], [7.856, 1.584, 16.364], [0.589, 8.038, 23.515], [5.514, 2.789, 21.706], [6.602, 2.51, 17.692], [6.99, 9.788, 23.087], [9.654, 8.039, 21.985], [1.217, 2.391, 18.393], [4.165, 7.971, 19.92], [6.223, 9.953, 19.048], [5.515, 6.288, 21.704], [4.401, 4.538, 21.997], [2.988, 9.795, 21.511], [4.361, 4.468, 19.818], [7.535, 7.836, 18.363], [5.502, 7.705, 15.71], [6.63, 0.031, 15.463], [9.539, 3.653, 14.453], [1.206, 0.776, 16.371], [7.452, 2.901, 14.754], [9.618, 6.22, 11.885], [4.466, 9.364, 17.333], [6.907, -0.061, 12.698], [8.117, 2.867, 19.292], [5.71, 4.552, 13.385], [6.54, 6.496, 14.206], [7.738, 4.624, 11.158], [2.982, 4.35, 13.564], [4.808, 0.322, 14.164], [1.894, 8.156, 13.615], [3.124, 9.417, 15.018], [4.114, 1.24, 19.884], [8.516, 9.738, 14.157]]}, "notes_on_the_results": {"known_limit": "Where our DFT code holds a lanthanide's 4f shell in the core, it uses pslibrary's PAW files with an added f projector. That projector was set by agreement with VASP, so a repeat in VASP isn't wholly independent. "}, "run_times": ["melt and quench of 2 cells with the learned potential PET-MAD, 64 runs (163 atoms): 2,041 to 4,757 s each on 4 vCPUs (AMD EPYC, Intel Xeon).", "r²SCAN relaxation in our DFT code, 128 runs (163 atoms): 119 to 1,450 s each on 16 vCPUs (AMD EPYC, Intel Xeon).", "HSE06 single point in our DFT code, 4 runs (163 atoms): 458 to 1,595 s each on 16 vCPUs (AMD EPYC, Intel Xeon)."]}